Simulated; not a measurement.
{"formula": "K2WO4", "space_group": "C2/m", "property": "electric field gradients and quadrupole couplings", "method": {"name": "r²SCAN", "program": "dft", "known_error": "In our tests on 74 crystals, 83 quadrupole couplings of various elements lay typically 10% from the measured ones, and within 25% four times in five, though small ones can be far off."}, "notes": ["The gradients are for atoms at rest. Vzz is the tensor's principal value of largest size. A coupling is the size of eQVzz/h, for the isotope's tabulated quadrupole moment Q (Stone, IAEA, INDC(NDS)-0833, 2021). A site's number counts its element's sites in the structure's order.", "Spin–orbit coupling is left out, which can move the gradients at and beside W. In our tests it moved some heavy elements' by next to nothing, and Bi's in Bi₂Se₃ by over half.", "We haven't compared a gradient at W with measurement, so the known error doesn't cover it.", "The remaining notes are on the crystal's structure and ground state.", "In a wide-gap oxide of Ti, V, Nb, Ta, Mo or W, the gap in r²SCAN is typically 0 to 15% below the measured edge of absorption, by our tests."], "caution": "Some of these results are doubtful; see the notes after them.", "values": {"sites": {"K1": {"Vzz_1e21_V_per_m2": -1.99, "asymmetry": 0.38, "Vzz_axis": "towards a neighbouring O", "isotope": "39K", "quadrupole_coupling_size_MHz": 2.9, "highest_NQR_line_MHz": 1.48}, "K2": {"Vzz_1e21_V_per_m2": -1.99, "asymmetry": 0.97, "Vzz_axis": "at 37° to its shortest bond (to O)", "isotope": "39K", "quadrupole_coupling_size_MHz": 2.9, "highest_NQR_line_MHz": 1.66}, "W": {"Vzz_1e21_V_per_m2": -7.08, "asymmetry": 0.56}, "O1": {"Vzz_1e21_V_per_m2": 0.92, "asymmetry": 0.49, "isotope": "17O", "quadrupole_coupling_size_MHz": 0.57, "highest_NQR_line_MHz": 0.164}, "O2": {"Vzz_1e21_V_per_m2": 0.91, "asymmetry": 0.86, "isotope": "17O", "quadrupole_coupling_size_MHz": 0.564, "highest_NQR_line_MHz": 0.152}, "O3": {"Vzz_1e21_V_per_m2": -1.2, "asymmetry": 0.66, "isotope": "17O", "quadrupole_coupling_size_MHz": 0.744, "highest_NQR_line_MHz": 0.208}}}, "structure": {"cell": {"a": 12.377, "b": 6.088, "c": 7.536, "beta": 115.78}, "sites": [["K", "4i", 0.0084, 0, 0.2337], ["K", "4i", 0.3448, 0, 0.2528], ["W", "4i", 0.3244, 0, 0.774], ["O", "4i", 0.1674, 0, 0.6158], ["O", "4i", 0.4125, 0, 0.6394], ["O", "8j", 0.1424, 0.2615, 0.0749]], "relaxed_in": "r²SCAN", "starting_structure": "a measured one from the Crystallography Open Database"}, "ground_state": {"method": "r²SCAN", "program": "dft", "energy_above_hull_meV_per_atom": 0, "magnetic_order": "none"}, "notes_on_the_results": {"notes": ["Where the asymmetry is near 1, Vzz's sign and axis say little."]}, "run_times": {"this_property": ["r²SCAN single point with electric field gradients (14 atoms, 180 k-points): 10 s on 16 vCPUs (AMD EPYC)."]}}